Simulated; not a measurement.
{"formula": "Y4NiGa12", "space_group": "Im-3m", "property": "Bader charges", "method": {"name": "r²SCAN, with Bader's analysis of the density", "program": "our DFT code", "known_error": "In our tests on over 100 crystals, our DFT code's and VASP's mean charges of an element differed by 0.01 e in the median, and by about 0.3 e at most, in perchlorates, where our DFT code's match a calculation with all the electrons."}, "notes": ["A Bader charge is not an oxidation state: in a salt it's usually smaller, and in an alloy it also counts how the atoms share the space.", "Our own script averages the atoms' charges, and gives any maximum of the density on a bond between two like atoms of a non-metal or metalloid to those atoms.", "Electrons between the atoms, as in an electride, count as an atom's unless the density has a maximum there."], "values": {"mean_charges_e": {"Y": 1.53, "Ni": -0.47, "Ga": -0.47}, "mean_basin_volumes_Å3": {"Y": 15.3, "Ni": 15.3, "Ga": 19.4}}, "structure": {"cell": {"a": 8.527}, "sites": [["Y", "8c", 0.25, 0.25, 0.25], ["Ni", "2a", 0, 0, 0], ["Ga", "12d", 0.25, 0, 0.5], ["Ga", "12e", 0.2881, 0, 0]], "relaxed_in": "r²SCAN", "starting_structure": "a calculated one from the Alexandria database"}, "ground_state": {"method": "r²SCAN", "program": "our DFT code", "energy_above_hull_meV_per_atom": 30, "magnetic_order": "none"}, "run_times": {"this_property": ["Our DFT code, r²SCAN single point with Bader charges (17 atoms, 7×7×7 k-mesh): 31 s on 4 vCPUs (AMD EPYC)."]}}